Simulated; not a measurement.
{"formula": "BaAs", "space_group": "P-6m2", "property": "band gap under pressure", "method": {"name": "r²SCAN+rVV10, from cells of slightly less and more volume with the shape and atoms relaxed, at 0 K", "program": "dft", "known_error": "In our tests of r²SCAN on nine mostly stiff crystals without moments, the gap's dE/d ln V was on average 1.0 eV from the measured one and its dE/dP 7 meV per GPa, though a soft crystal's error per GPa can be many times that."}, "caution": "Some of these results are doubtful; see the notes after them.", "values": {"gap_slope_with_pressure_meV_per_GPa": -14.3, "gap_slope_with_log_volume_eV": 0.49, "least_direct_gap_slope_with_log_volume_eV": 2.3, "hydrostatic_bulk_modulus_GPa": 34.7}, "structure": {"cell": {"a": 5.155, "c": 6.227}, "sites": [["Ba", "1a", 0, 0, 0], ["Ba", "1d", "1/3", "2/3", 0.5], ["As", "2i", "2/3", "1/3", 0.2093]], "relaxed_in": "r²SCAN+rVV10", "starting_structure": "a calculated one from the Alexandria database"}, "ground_state": {"method": "r²SCAN+rVV10", "program": "dft", "energy_above_hull_meV_per_atom": 49, "band_gap_eV": 0.48, "magnetic_order": "none"}, "notes_on_the_results": {"notes": ["With 2% less and more volume (steps of 0.02 in ln V), and the shape and atoms relaxed, the pressure changes by +0.72 and −0.67 GPa, which is a bulk modulus of 34.7 GPa. Each 1% of volume changes a by 0.25% and c by 0.50%.", "The r²SCAN+rVV10 gap changes by −12 meV when squeezed and by +8 meV when stretched, so dE/d ln V is 0.49 eV and dE/dP is −14.3 meV per GPa.", "The least direct gap changes by −48 meV when squeezed and by +44 meV when stretched, so its dE/d ln V is 2.30 eV and its dE/dP is −66.3 meV per GPa.", "A slope of under 1 eV in the volume is within the method's error, so even its sign is unsure.", "The remaining notes are on the crystal's structure and ground state.", "Another structure of this formula, one built by analogy with a form of SrAs, in space group P-62m, lies 48 meV per atom below the crystal.", "In r²SCAN+rVV10, a gap as narrow as this crystal's is often half the real one, or less."]}, "run_times": {"this_property": ["r²SCAN+rVV10 relaxation in a fixed cell, 5 runs (4 atoms, 294 k-points): from 13 s (1 step) to 39 s (3 steps) on 4 vCPUs (Intel Xeon), summing to 2.0 min.", "r²SCAN+rVV10 single point with band energies, 3 runs (4 atoms, 180 k-points, bands at 34 k-points): 12 to 16 s each on 4 vCPUs (Intel Xeon), summing to 44 s.", "Together these used 11 vCPU-minutes."]}}